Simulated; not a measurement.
{"formula": "SrYGa2", "space_group": "P4/mmm", "property": "orbital make-up of the electronic states", "method": {"name": "r²SCAN, with Löwdin's projections of the states", "program": "our DFT code", "known_error": "In our tests on 61 crystals, our DFT code and VASP agreed within 0.05 eV on a centre and 1 point on a share nine times in ten, but another choice of orbitals often changes a share by 10 to 60% of itself, and typically moves a centre by 0.1 eV, or by 0.3 for an early metal's d and 0.7 for a metal's p."}, "notes": ["Our DFT code projects the states on free atoms' orbitals, made orthogonal by Löwdin's method, and our own script averages over energy, so counts and shares are approximate.", "A shell's centre is the mean energy of the middle 80% of its filled states, over all its element's atoms, and its marks are the means around their 10% and 90% points. Its count includes its share of the bonds, so a formally empty shell has one too.", "Energies are from the Fermi level, and states are counted down to −17 eV. A shell may have gaps between its marks, so its centre is a mean and needn't be a level. Weight in a distant band can pull a mark far out, and the centre too.", "Densities of states are of both spins, and are converged to about 5%, except beside narrow peaks and in dips. Those at the Fermi level are averaged over about 0.1 eV, so beside a steep edge they take in its tail.", "The rest of the states lies in shells that aren't named, such as most elements' outer s, or in no orbital, as between the atoms. Most metals' empty p shells aren't projected on, so their neighbours' counts and shares take in part of that weight.", "The empty d shell of Sr is projected on for the shares, and not for the counts.", "The d shells of Sr and Y are wide enough to take in part of the neighbours' states, so their weight in the filled states and at the Fermi level can be too high."], "structure": {"cell": {"a": 3.764, "c": 7.273}, "sites": [["Sr", "1a", 0, 0, 0], ["Y", "1b", 0, 0, 0.5], ["Ga", "2h", 0.5, 0.5, 0.291]], "relaxed_in": "r²SCAN", "starting_structure": "a calculated one from the Alexandria database"}, "values": {"filled_shells": {"Y 4d": {"electrons_per_atom": 2.1, "centre_eV": -2.32, "lower_mark_eV": -6.2, "upper_mark_eV": -0.3}, "Ga 4s": {"electrons_per_atom": 1.4, "centre_eV": -6.1, "lower_mark_eV": -7.5, "upper_mark_eV": -3.1}, "Ga 4p": {"electrons_per_atom": 2.4, "centre_eV": -1.74, "lower_mark_eV": -4.5, "upper_mark_eV": -0.5}}, "states_at_the_fermi_level_per_eV_per_atom": 0.45, "mean_states_per_eV_per_atom_in_ranges_from_the_fermi_level": {"−1.5 to 0 eV": 0.54, "−0.3 to 0 eV": 0.45, "0 to 0.3 eV": 0.53, "0 to 1.5 eV": 0.71}, "shares_at_the_fermi_level_percent": {"Ga 4p": 41, "Y 4d": 31, "Sr 4d": 17, "Ga 4s": 6, "the rest": 4}, "states_at_the_fermi_level_per_eV_per_atom_of_its_element": {"Sr 4d": 0.31, "Y 4d": 0.56, "Ga 4s": 0.055, "Ga 4p": 0.37}}, "ground_state": {"method": "r²SCAN", "program": "our DFT code", "energy_above_hull_meV_per_atom": 101, "magnetic_order": "none"}, "notes_on_the_results": {"notes": ["Within 1.5 eV of the Fermi level the density of states, per eV and atom and averaged over about 0.1 eV, is highest (0.92) at +1.45 eV. Within 1.5 eV of the Fermi level it is lowest (0.44) at −0.05 eV."]}, "run_times": {"this_property": ["Our DFT code, r²SCAN single point with density of states, 2 runs (4 atoms, 500 k-points, 2,916-point k-mesh for the density of states): 17 to 23 s each on 4 vCPUs (AMD EPYC).", "Of these, the runs added for the analysis of the shells (methods run: r²SCAN) used 92 vCPU-seconds.", "Of these, the runs added for the analysis of the Fermi level (methods run: r²SCAN) used 68 vCPU-seconds.", "A calculation may also rest on runs that weren't added for it."]}}